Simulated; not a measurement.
{"formula": "Sr2MgAg2", "space_group": "C2/m", "property": "Bader charges", "method": {"name": "r²SCAN, with Bader's analysis of the density", "program": "our DFT code", "known_error": "In our tests on over 100 crystals, our DFT code's and VASP's mean charges of an element differed by 0.01 e in the median, and by about 0.3 e at most, in perchlorates, where our DFT code's match a calculation with all the electrons."}, "notes": ["Sites are numbered by element in the order of the structure's list, and are given only where an element's atoms differ by 0.05 e or more.", "A Bader charge is not an oxidation state: in a salt it's usually smaller, and in an alloy it also counts how the atoms share the space.", "Our own script averages the atoms' charges, and gives any maximum of the density on a bond between two like atoms of a non-metal or metalloid to those atoms.", "Electrons between the atoms, as in an electride, count as an atom's unless the density has a maximum there."], "values": {"mean_charges_e": {"Sr": 1.27, "Mg": 1.05, "Ag": -1.79}, "charges_of_unlike_sites_e": {"Ag1": -1.92, "Ag2": -1.66}, "mean_basin_volumes_Å3": {"Sr": 23.9, "Mg": 13.7, "Ag": 44.0}}, "structure": {"cell": {"a": 12.765, "b": 4.606, "c": 11.632, "beta": 119.09}, "sites": [["Sr", "4i", 0.0085, 0, 0.1764], ["Sr", "4i", 0.1841, 0, 0.6109], ["Mg", "4i", 0.2752, 0, 0.1194], ["Ag", "4i", 0.3708, 0, 0.9404], ["Ag", "4i", 0.4956, 0, 0.6197]], "relaxed_in": "r²SCAN", "starting_structure": "a calculated one from the Alexandria database"}, "ground_state": {"method": "r²SCAN", "program": "our DFT code", "energy_above_hull_meV_per_atom": 14, "magnetic_order": "none"}, "run_times": {"this_property": ["Our DFT code, r²SCAN single point with Bader charges (10 atoms, 384 k-points): 21 s on 16 vCPUs (AMD EPYC)."]}}